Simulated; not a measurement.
{"formula": "Y2Pt2Ga", "space_group": "Immm", "property": "plasma frequency and Fermi velocity", "method": {"name": "r²SCAN", "program": "The DFT code and BoltzTraP2 26.3.1", "known_error": "In our tests on 28 metals, its plasma frequencies missed the measured ones by 13% in the median and were mostly too high, most of all in the magnets Fe and FeSn, at 1.7 and 2.6 times the measured."}, "notes": ["BoltzTraP2 interpolated the bands from 320 irreducible k-points. The sums over the Fermi surface are at 300 K, without spin–orbit coupling. The plasma frequency is Drude's, unscreened. All electrons are taken to have one mean free path λ, which isn't calculated. Correlations that make electrons heavier are left out."], "structure": {"cell": {"a": 4.331, "b": 5.632, "c": 8.464}, "sites": [["Y", "4i", 0, 0, 0.3016], ["Pt", "4g", 0, 0.2605, 0], ["Ga", "2b", 0, 0.5, 0.5]], "relaxed_in": "r²SCAN", "starting_structure": "a calculated one from the Alexandria database"}, "values": {"plasma_frequency_eV": 4.3, "rms_fermi_velocity_1e5_m_per_s": 5.54, "resistivity_times_mean_free_path_1e-16_ohm_m2": 16.1, "lowest_plasma_frequency_eV": 2.5, "highest_plasma_frequency_eV": 5.64, "resistivity_times_mean_free_path_along_best_axis_1e-16_ohm_m2": 10.9, "resistivity_times_mean_free_path_along_worst_axis_1e-16_ohm_m2": 39.4}, "ground_state": {"method": "r²SCAN", "program": "dft", "energy_above_hull_meV_per_atom": 77, "magnetic_order": "none"}, "notes_on_the_results": {"notes": ["The plasma frequency is 5.64 eV along a, 4.19 along c and 2.50 along b, with a root mean square of 4.30. On their own k-mesh, these sums have 0.48 states per eV and atom at the Fermi level.", "The resistivity times λ is 10.9 × 10⁻¹⁶ Ω m² along a, 14.3 along c and 39.4 along b, with a harmonic mean of 16.1."]}, "run_times": {"this_property": ["r²SCAN single point with band energies, 3 runs (5 atoms, 576 k-points): from 18 s (bands at 136 k-points) to 46 s (bands at 320 k-points) on 4 vCPUs (Intel Xeon), summing to 85 s.", "BoltzTraP2, band interpolation and Boltzmann transport, 2 runs (5 atoms, 4 bands): 5 s (320 irreducible k-points) and 6 s (136 irreducible k-points) on 4 vCPUs (AMD EPYC).", "Together these used 6.4 vCPU-minutes."]}}